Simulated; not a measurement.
{"step": "Si2H6* → SiH3SiH2* + H*", "face": "Mo₃Si(110)", "about": "Part of a network of reactions for the thermal atomic layer deposition of Mo3Si on itself. The slab was cut from the crystal at rev-vdW-DF2's lattice (a = 4.891 Å), and is 6.7 Å thick, with its lowest 44% of atoms held and Si outermost. In rev-vdW-DF2 it had the lowest surface energy of 15 endings of 5 low-index faces that aren't polar, each in its smallest cell, at chemical potentials midway between those of the film's equilibria with its two neighbouring solids. In rev-vdW-DF2's tests of this slab with Cl, CO and an adatom, a finer k-mesh than the energies' moved an energy of adsorption by up to 0.008 eV (0.5%), a wider cell (where the site was the same) by 0.005 eV (0.3%), and more held layers by 0.05 eV (3.1%), where the percentages are of those energies' mean size.", "method": "Plane-wave PAW DFT in our DFT code. rev-vdW-DF2 made the structures and vibrations, from starts that learned potentials proposed, and r²SCAN+rVV10, optB88-vdW and RPBE are single points on those structures. optB88-vdW is close kin to rev-vdW-DF2, so their agreement shows little, and RPBE has no dispersion, so it binds large fragments too weakly. A star marks what is adsorbed. Each fragment is alone in its cell on a clean face, where a film that grows is crowded and rough. Energies are electronic, with no zero-point energy unless they say so. The slab is Mo48Si24, with its lowest 32 atoms held, in a cell of 1.35 nm² by 25 Å, with a dipole correction. Its k-mesh is 2×2 shifted for structures and 3×3 shifted for energies, which are extrapolated from a Gaussian smearing of 0.2 eV. Each energy had a search for lower electronic states. rev-vdW-DF2's also tested for a magnet, and the other methods have spin only where it found one. Wavenumbers are with the slab held still, so by the reduced mass the stretch of a bond to one of its atoms is too low, by up to about half where that atom is much the lighter. Reactants and products are each at their lowest found, and apart, from runs that aren't among those timed here. For a metal complex that any cycle doses, a whole silane, H2, O2, O3 and N2O, that is only among the forms in which it lands from the gas. Free molecules and solids were relaxed in rev-vdW-DF2 too, in cells and meshes of their own, and each method has one cutoff for them and the slab. Atoms count as bonded within 1.22 times the sum of their covalent radii plus 0.1 Å, and hollows of different stacking aren't told apart.", "search": "The learned potential PET-MAD began 18 scans and 40 guesses with the bonds half made, and refined the lowest, which it also tried at 24 other places. Another learned potential climbed from 32 copies of the lowest tops. DFT tried 3 of the lowest paths, and a lower one may exist. Moves between sites and conformers are taken to be faster than the step. One calculator jumped between all these structures, which is the likely cause of any warning on its trajectory's energy.", "known_errors": ["Against 15 barriers of small molecules on Ru, Rh, Ir and NiAl, derived from measurements (three are those of functionals that match molecular beams, one of them RPBE), the mean absolute error was 0.41 eV (46% of the mean size) in rev-vdW-DF2, 0.50 (55%) in r²SCAN+rVV10, 0.35 (39%) in optB88-vdW and 0.16 (18%) in RPBE. On average rev-vdW-DF2 put the 7 from the gas 0.56 eV (77%) too low, the 5 splittings on the surface 0.29 eV (31%) too low and the 3 recombinations 0.28 eV (22%) too high. In rev-vdW-DF2, 29 differences between them of over 0.2 eV (0.87 on average) were 58% off, and 86% had the right sign. So rev-vdW-DF2 missed our pass mark (0.2 eV and 25%, with differences under 50% off and 85% right in sign). RPBE met it. Trends between faces are barely tested. No measured case had a halogen, a precursor or a large ligand, or was on Mo or a silicide.", "A random 162 steps were searched again on PET-MAD alone, about three times as hard and from another seed. In rev-vdW-DF2 its top was over 0.1 eV lower (about 14% of a typical barrier) in 24, and that much higher in 11. Only 10 of the lower ones were converged saddles that lead to the products, and those were at most 0.5 eV lower.", "As a test of the program alone, VASP made r²SCAN+rVV10 single points on the same structures for 1099 steps of smaller fragments without spin. Its barriers differed from our DFT code's by a mean 0.004 eV (0.6% of their mean size), and by at most 0.03."], "outcome": "The top is a saddle that was converged on DFT's forces, with a negative curvature along its mode. DFT relaxations from its two sides gave the structures before and after it. Those could stop at 0.05 eV/Å, so either may be a shelf and no true minimum.", "top_above_the_reactants_eV": {"rev-vdW-DF2": 0.33, "r²SCAN+rVV10": 0.4, "optB88-vdW": 0.28, "RPBE": 0.21, "range": "0.19 eV, 62% of their mean size (0.12 eV without RPBE)"}, "top_above_the_free_molecule_eV": {"rev-vdW-DF2": -1.39, "r²SCAN+rVV10": -1.46, "optB88-vdW": -1.25, "RPBE": -0.61, "range": "0.85 eV, 72% of their mean size (0.21 eV without RPBE)", "signs": "agree"}, "rates": {"about": "By transition-state theory, at kT/h over the highest in free energy of the top and the two sides, with no tunnelling, diffusion or count of equivalent paths. Where two fragments meet, a constant is per site, and is to be multiplied by both coverages. The adsorbate's atoms vibrate harmonically on a rigid slab, with imaginary modes and those under 50 cm⁻¹ raised to that, which understates the entropy of what is loosely bound.", "°C": [200, 300, 400], "forward": {"rev-vdW-DF2_zero_point_change_to_the_top_eV": -0.08, "rev-vdW-DF2_prefactor_over_the_top_at_300_°C_per_s": "7.5e+13", "log10_rate_constant_per_s": {"rev-vdW-DF2": [11.1, 11.6, 12.0], "r²SCAN+rVV10": [10.3, 11.0, 11.5], "optB88-vdW": [11.7, 12.1, 12.5], "RPBE": [12.4, 12.7, 13.0], "range": [2.1, 1.7, 1.5], "range_without_RPBE": [1.4, 1.1, 1.0]}}, "backward": {"rev-vdW-DF2_zero_point_change_to_the_top_eV": -0.06, "rev-vdW-DF2_prefactor_over_the_top_at_300_°C_per_s": "2.2e+14", "log10_rate_constant_per_s": {"rev-vdW-DF2": [6.9, 8.3, 9.3], "r²SCAN+rVV10": [5.5, 7.2, 8.3], "optB88-vdW": [8.9, 9.9, 10.7], "RPBE": [9.3, 10.3, 11.0], "range": [3.8, 3.1, 2.7], "range_without_RPBE": [3.4, 2.7, 2.4]}}, "from_the_gas": {"about": "Of an ideal gas that is trapped at every collision, and then either leaves or takes this step, on 15 sites a nm².", "collisions_per_site_and_s_at_10_Pa": [10000.0, 9300.0, 8600.0], "log10_chance_per_collision": {"rev-vdW-DF2": [0.0, 0.0, 0.0], "r²SCAN+rVV10": [0.0, 0.0, 0.0], "optB88-vdW": [0.0, 0.0, 0.0], "RPBE": [0.0, 0.0, 0.0], "range": [0.0, 0.0, 0.0], "range_without_RPBE": [0.0, 0.0, 0.0]}}}, "in_rev-vdW-DF2": {"apart": {"Si2H6*": "Si to 2 Mo and 2 Si; H to 1 Mo; Si to 1 Mo and 1 Si; H to 1 Si", "H*": "H to 3 Mo", "SiH3SiH2*": "Si to 2 Mo and 1 Si; H to 1 Mo (×2); Si to 2 Mo and 2 Si"}, "along_the_path": {"before": {"eV_against_the_top_on_the_structures_mesh": -0.18, "parting_Si1–H2_Å": 1.71, "bonded": "Si to 2 Mo and 2 Si; H to 1 Mo (×2)"}, "top": {"eV_against_the_top_on_the_structures_mesh": 0.0, "parting_Si1–H2_Å": 2.34, "bonded": "Si to 2 Mo and 2 Si; H to 1 Mo (×2)"}, "after": {"eV_against_the_top_on_the_structures_mesh": -0.01, "parting_Si1–H2_Å": 2.57, "bonded": "Si to 2 Mo and 2 Si; H to 1 Mo and 1 Si; H to 1 Mo"}}, "at_the_top": {"bonds_to_the_slab_Å": {"Si1–Mo(s)": [2.56, 2.74], "Si1–Si(s)": [2.74, 2.76], "H2–Mo(s)": [1.81], "H4–Mo(s)": [1.87]}, "own_bonds_Å": {"Si1–H3": 1.51, "Si1–H4": 1.67, "Si1–Si5": 2.38, "Si5–H6": 1.5, "Si5–H7": 1.5, "Si5–H8": 1.5}, "bader_charge_e": -0.49, "bader_charges_e": {"Si1": 1.02, "H2": -0.32, "H3": -0.63, "H4": -0.55, "Si5": 1.93, "H6": -0.65, "H7": -0.64, "H8": -0.65}, "work_function_eV": {"clean": 4.7, "with_it": 4.72}, "d_band_centre_of_the_bonded_atoms_when_clean_eV": -0.28, "largest_move_of_a_slab_atom_Å": 0.15, "wavenumbers_cm-1": "423i 63 66 129 137 185 256 415 460 479 543 568 657 703 838 894 913 1271 1383 1531 2006 2119 2132 2137", "structure_Å": "Si1 0.00 0.00 1.70; H2 0.86 -2.10 1.12; H3 -1.18 -0.27 2.61; H4 -0.49 1.57 1.41; Si5 1.85 0.30 3.17; H6 2.55 1.60 2.95; H7 1.35 0.27 4.59; H8 2.82 -0.82 2.98; Mo(s) 0.33 -1.36 -0.44; Mo(s) -0.47 1.63 -0.45; Si(s) -2.09 -0.51 -0.04; Si(s) 1.96 0.79 -0.05"}}, "run_times": ["a search for a fragment's poses with the learned potential PET-MAD (80 atoms): 496 s on 16 vCPUs (AMD EPYC).", "a search for a step's saddles with the learned potential PET-MAD (80 atoms): 943 s on 16 vCPUs (AMD EPYC).", "rev-vdW-DF2 search for a saddle and its ends in our DFT code, with the learned potential PET-MAD choosing the steps (80 atoms): 613 s on 16 vCPUs (AMD EPYC).", "rev-vdW-DF2 relaxation of a slab in our DFT code (72 atoms): 31 s on 16 vCPUs (AMD EPYC).", "rev-vdW-DF2 single point on a slab in our DFT code, with a search for lower electronic states, 3 runs (72 to 80 atoms): 15 to 373 s each on 16 vCPUs (AMD EPYC).", "r²SCAN+rVV10 single point on a slab in our DFT code, with a search for lower electronic states, 2 runs (72 to 80 atoms): 108 to 188 s each on 16 vCPUs (AMD EPYC).", "optB88-vdW single point on a slab in our DFT code, with a search for lower electronic states, 2 runs (72 to 80 atoms): 43 to 81 s each on 16 vCPUs (AMD EPYC).", "RPBE single point on a slab in our DFT code, with a search for lower electronic states, 2 runs (72 to 80 atoms): 35 to 45 s each on 16 vCPUs (AMD EPYC).", "searches for saddles and their ends with a learned potential, and not DFT (80 atoms): 23 s on one shared H100.", "rev-vdW-DF2 force constants of an adsorbate by finite differences in our DFT code, 2 runs (80 atoms): 370 to 400 s each on 16 vCPUs (AMD EPYC)."]}